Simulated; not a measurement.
{"material": "amorphous Si₅₂Mg₄₈ oxynitride with 41% N", "family": "silicate glasses and oxynitrides", "design": {"base": "Si", "second": "Mg", "second_percent": 48, "third": null, "third_percent": 0, "fourth": null, "fourth_percent": 0, "nitrogen": 41}, "nominal_atomic_percent": {"Mg": 21.23, "N": 22.87, "O": 32.91, "Si": 22.99}, "method": "One cell of this glass, which learned potentials quenched from the melt and DFT then relaxed. One cell's values scatter about the glass's. Springs kept the hot anions from pairing. So fast a quench leaves more disorder than a real glass has, and the composition may really crystallise or unmix. VASP then calculated the cells in r²SCAN+rVV10 at one k-point, without spin. A cell counts as relaxed if no force is over 0.15 eV/Å. A learned potential proposes how the ions follow a strain or a field, and directions in which it slides are pinned. That can leave one cell's modulus a fifth too high. The moduli are Voigt's averages, an upper bound. Neighbours are counted within 1.32 times the cation's usual distance to its three nearest anions, and their means are over the cations. The mean bond length averages each kind of bond's median. The formation energy is from the elements' crystals and molecules, whose runs had their own cutoff and k-meshes, with no correction. The electrons' responses are plain r²SCAN's. The spectrum is of independent electrons on a finer mesh, with the empty bands raised by HSE06's shift. Tauc's line is fitted where α is 30,000 to 200,000 per cm, and no gap is given where it ends well below the cells' lowest transitions. The index is at 633 nm, from ε∞ in a finite field, with that spectrum's dispersion.", "check_against_measurements": {"summary": "Against measurements on dense films and bulk glasses of oxides and oxynitrides, this method's mean error, and its root-mean-square error in a change, were: density 1% low and 5% (45 cases); Young's modulus 18% low and 21% (29 cases); index 1% high and 3% (34 cases); dielectric constant κ 3% low and 37% (76 cases); Tauc gap 13% low and 23% (31 cases, and 1 with no value). Over amorphous materials of all sorts, they were 1% high and 2% for 50 bond lengths, and 1% high and 13% for 53 coordination numbers. No formation energy or thermal conductivity was compared.", "properties": {"density": {"bar": "met", "least_change_taken_as_resolved": "12%"}, "Young's modulus": {"bar": "missed, with an error in a change of 21% (23% among films), against a bar of 11% and 64% for predicting no change", "least_change_taken_as_resolved": "26%"}, "refractive index": {"bar": "missed, with an error in a change of 4.1% among films, against a bar of 3.5% and 19% for predicting no change", "least_change_taken_as_resolved": "7%"}, "dielectric constant κ": {"bar": "missed, with an error in a change of 37% (45% among films), against a bar of 15% and 90% for predicting no change", "least_change_taken_as_resolved": "45%"}, "Tauc gap": {"bar": "missed, with an error in a change of 23%, against a bar of 9% and 39% for predicting no change", "least_change_taken_as_resolved": "26%"}, "mean bond length": {"bar": "missed, with an error in a change of 2.7% among films, against a bar of 2% and 22% for predicting no change", "least_change_taken_as_resolved": "4%"}, "mean coordination number": {"bar": "missed, with an error in a change of 13% (15% among films), against a bar of 10% and 69% for predicting no change", "least_change_taken_as_resolved": "17%"}}}, "atoms_in_the_cell": {"Mg": 22, "N": 24, "O": 34, "Si": 24}, "density_g_per_cm3": 2.886, "youngs_modulus_gpa": 138.547, "mean_coordination": 4.348, "mean_bond_length_angstrom": 1.893, "formation_energy_ev_per_atom": -2.18, "bulk_modulus_gpa": 99.171, "shear_modulus_gpa": 54.668, "failures": [], "structure_from_the_learned_potential": {"cubic_cell_side_angstrom": 10.651, "positions_angstrom": {"Mg": [[5.41, 7.438, 3.894], [0.202, 5.428, 3.675], [8.845, 6.651, 1.561], [2.159, 3.196, 9.694], [6.517, 8.801, 7.276], [9.803, 0.942, 3.051], [2.43, 4.518, 5.714], [3.985, 1.345, 1.308], [9.795, 1.537, 9.96], [6.834, 6.62, 9.809], [5.872, 4.489, 5.469], [1.541, 3.047, 2.502], [5.772, 5.492, 1.872], [3.858, 9.654, 6.286], [3.952, 2.258, 4.969], [8.994, 3.428, 4.85], [3.389, 9.006, 1.275], [6.708, 1.614, 5.619], [8.282, 3.857, 7.617], [6.599, 3.718, 10.585], [9.524, 6.633, 6.654], [9.136, 0.432, 7.106]], "N": [[6.951, 7.075, 1.224], [0.25, 7.056, 8.081], [1.077, 1.337, 9.286], [8.402, 4.214, 0.788], [8.115, 5.198, 5.862], [4.837, 9.484, 8.209], [9.626, 8.323, 10.391], [10.601, 5.769, 10.63], [10.513, 7.458, 5.06], [6.523, 10.398, 4.761], [8.602, 5.818, 9.06], [1.19, 1.325, 3.979], [2.233, 2.24, 0.835], [9.306, 9.965, 4.093], [2.547, 7.82, 6.574], [4.534, 6.718, 8.422], [2.091, 6.118, 4.516], [8.019, 2.479, 3.148], [1.528, 9.112, 4.153], [5.252, 9.038, 2.545], [3.845, 3.834, 8.707], [3.374, 0.002, 10.383], [1.668, 5.219, 2.063], [3.853, 0.137, 4.568]], "O": [[10.243, 8.264, 2.305], [6.618, 3.519, 8.659], [0.713, 10.258, 0.686], [0.267, 3.619, 5.386], [5.118, 1.462, 8.925], [0.814, 9.633, 7.775], [4.815, 8.239, 0.054], [5.394, 5.313, 10.46], [9.648, 3.353, 9.139], [2.658, 5.568, 10.197], [8.762, 0.056, 9.127], [2.798, 10.578, 2.232], [0.41, 1.156, 6.658], [1.598, 7.736, 0.819], [6.368, 5.663, 3.897], [8.378, 2.182, 6.395], [10.29, 3.601, 2.874], [4.2, 5.376, 6.125], [4.17, 6.277, 2.706], [5.544, 1.042, 2.512], [3.125, 3.853, 3.773], [5.292, 2.691, 6.584], [8.974, 5.88, 3.327], [2.562, 8.284, 9.176], [5.093, 7.884, 5.932], [2.456, 2.623, 6.124], [2.977, 0.427, 7.6], [7.197, 9.685, 0.476], [5.756, 3.381, 1.65], [8.198, 9.445, 6.515], [7.541, 7.799, 4.58], [9.624, 1.745, 1.213], [7.399, 8.323, 8.925], [5.731, 2.848, 4.302]], "Si": [[4.208, 8.248, 9.175], [4.095, 0.209, 8.88], [1.512, 6.029, 0.647], [10.457, 8.758, 3.943], [8.236, 9.347, 9.866], [1.045, 2.178, 5.466], [9.93, 6.875, 9.421], [9.343, 4.633, 10.098], [9.05, 3.121, 1.923], [1.35, 0.521, 7.87], [2.3, 10.631, 3.771], [6.361, 2.48, 2.858], [7.92, 9.436, 4.891], [5.169, 2.928, 8.178], [2.904, 5.414, 3.203], [5.29, 10.397, 3.598], [1.492, 8.148, 7.944], [7.846, 6.128, 4.451], [1.59, 7.602, 5.084], [6.196, 8.54, 1.183], [4.081, 6.856, 6.731], [4.119, 5.31, 9.436], [0.239, 8.725, 0.856], [1.846, 0.763, 0.093]]}}, "structure_relaxed_by_dft": {"cubic_cell_side_angstrom": 10.632, "positions_angstrom": {"Mg": [[5.405, 7.413, 3.88], [0.204, 5.419, 3.694], [8.84, 6.62, 1.562], [2.148, 3.184, 9.68], [6.515, 8.793, 7.247], [9.808, 0.937, 3.025], [2.441, 4.507, 5.722], [3.997, 1.367, 1.293], [9.773, 1.541, 9.931], [6.819, 6.608, 9.792], [5.861, 4.471, 5.451], [1.548, 3.062, 2.501], [5.759, 5.476, 1.864], [3.867, 9.644, 6.279], [3.942, 2.256, 4.958], [8.967, 3.419, 4.836], [3.387, 8.998, 1.27], [6.676, 1.595, 5.637], [8.27, 3.853, 7.599], [6.577, 3.685, 10.557], [9.495, 6.617, 6.642], [9.113, 0.44, 7.094]], "N": [[6.95, 7.058, 1.223], [0.266, 7.02, 8.057], [1.073, 1.314, 9.284], [8.377, 4.202, 0.78], [8.091, 5.184, 5.857], [4.838, 9.481, 8.194], [9.618, 8.33, 10.35], [10.573, 5.772, 10.627], [10.495, 7.43, 5.048], [6.496, 10.369, 4.775], [8.589, 5.812, 9.044], [1.181, 1.327, 3.974], [2.234, 2.248, 0.838], [9.28, 9.945, 4.058], [2.557, 7.81, 6.558], [4.539, 6.711, 8.402], [2.094, 6.1, 4.524], [8.011, 2.471, 3.136], [1.519, 9.095, 4.136], [5.243, 9.02, 2.542], [3.817, 3.843, 8.68], [3.364, 10.621, 10.373], [1.664, 5.212, 2.072], [3.842, 0.141, 4.563]], "O": [[10.211, 8.223, 2.296], [6.594, 3.537, 8.626], [0.704, 10.245, 0.729], [0.253, 3.62, 5.385], [5.103, 1.478, 8.931], [0.813, 9.609, 7.744], [4.811, 8.219, 0.059], [5.382, 5.294, 10.444], [9.636, 3.348, 9.11], [2.656, 5.58, 10.186], [8.73, 0.075, 9.102], [2.799, 10.571, 2.226], [0.401, 1.156, 6.652], [1.596, 7.729, 0.823], [6.353, 5.641, 3.885], [8.353, 2.174, 6.379], [10.275, 3.595, 2.866], [4.212, 5.366, 6.109], [4.162, 6.274, 2.7], [5.541, 1.031, 2.508], [3.128, 3.84, 3.774], [5.259, 2.672, 6.571], [8.958, 5.854, 3.324], [2.563, 8.264, 9.16], [5.095, 7.876, 5.91], [2.449, 2.614, 6.119], [2.972, 0.43, 7.585], [7.183, 9.679, 0.474], [5.74, 3.37, 1.649], [8.204, 9.426, 6.496], [7.522, 7.783, 4.561], [9.612, 1.743, 1.196], [7.389, 8.307, 8.901], [5.73, 2.83, 4.3]], "Si": [[4.21, 8.24, 9.158], [4.087, 0.215, 8.875], [1.509, 6.021, 0.657], [10.429, 8.732, 3.929], [8.221, 9.337, 9.844], [1.035, 2.178, 5.46], [9.917, 6.87, 9.396], [9.325, 4.624, 10.078], [9.036, 3.116, 1.913], [1.346, 0.517, 7.862], [2.291, 10.616, 3.762], [6.356, 2.465, 2.854], [7.903, 9.42, 4.872], [5.142, 2.935, 8.161], [2.902, 5.403, 3.205], [5.273, 10.373, 3.595], [1.498, 8.127, 7.924], [7.828, 6.113, 4.444], [1.59, 7.588, 5.072], [6.192, 8.523, 1.186], [4.087, 6.848, 6.713], [4.107, 5.313, 9.419], [0.233, 8.708, 0.856], [1.842, 0.758, 0.117]]}}, "run_times": ["melt and quench on the learned potential PET-MAD-S 1.6 (with VASP's single points, to correct its pressure), 6 runs (97 to 104 atoms): 2,839 to 9,139 s each on 4 vCPUs (AMD EPYC, Intel Xeon).", "r²SCAN+rVV10 relaxation in VASP, 6 runs (97 to 104 atoms): 233 to 349 s each on 16 vCPUs (AMD EPYC).", "r²SCAN response to a field in VASP, 4 runs (97 to 104 atoms): 422 to 968 s each on 16 vCPUs (AMD EPYC, Intel Xeon).", "r²SCAN+rVV10 force constants in VASP, 4 runs (97 to 104 atoms): 415 to 769 s each on 16 vCPUs (AMD EPYC, Intel Xeon).", "r²SCAN+rVV10 elastic constants in VASP, 6 runs (97 to 104 atoms): 726 to 830 s each on 16 vCPUs (AMD EPYC).", "HSE06 levels in VASP, 4 runs (97 to 104 atoms): 73 to 125 s each on 16 vCPUs (AMD EPYC, Intel Xeon).", "r²SCAN optical spectrum in VASP, 4 runs (97 to 104 atoms): 267 to 725 s each on 16 vCPUs (AMD EPYC)."]}